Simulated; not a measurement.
{"material": "Bi₂Te₂S on MoSi₂N₄", "family": "stacked monolayers of unlike semiconductors", "design": {"first": "MoSi2N4", "second": "Bi2Te2S"}, "what": "The band offsets of one monolayer on another. The barrier for an electron is the second sheet's conduction edge less the first's, and for a hole the first's valence edge less the second's. Where a sheet's two faces are of different elements, the one named last faces the other sheet. A polar sheet's free structure may be given either way up. No sheet's stability was tested. Structures are Cartesian, in Å.", "method": "The programs are VASP 6.6.1 (our patched build r9) and our DFT code, both without spin polarisation. Each free sheet is relaxed in r²SCAN+rVV10 in VASP, within its structure type, after a rough relaxation in PBEsol. Its band edges against the vacuum are from HSE06 in VASP, plus a shift by spin–orbit coupling. Its r²SCAN edges, which are given for comparison, are also VASP's, without the coupling. For MoSi₂N₄, the spin–orbit shift is from r²SCAN in VASP. For Bi₂Te₂S, the spin–orbit shift is the difference between HSE06's bands with and without the coupling, in our DFT code. That sheet's bands are then interpolated onto a finer k-mesh, with the help of r²SCAN's bands with the coupling, also from our DFT code. A slightly strained common cell gives the spacing, the binding and the dipole that joining makes, which is added to the offsets. The stack is relaxed in r²SCAN+rVV10 in VASP, with no dipole correction. Its binding and dipole are from single points in r²SCAN+rVV10 in our DFT code, with a dipole correction and without spin–orbit coupling. The common cell stands for a twisted or incommensurate stack, on which the spacing and binding depend. The sheets' mixing of states and screening of each other are left out, as are excitons, and an alloy is one ordered cell. The check against measurements used only VASP, with spin–orbit shifts from r²SCAN, so the steps in our DFT code are untested against measurement.", "check_against_measurements": {"summary": "No barrier for electrons was scored against a measurement in this family. Five between dichalcogenides of Mo, W or Pt were missed by 0.07 eV on average (Baranowski 2017, Li 2021, Catanzaro 2023, Zhao 2024, Zhang 2025). The one that was found for another sheet, from MoS₂ into BN, is converted from two measurements for holes that disagree (Xing 2020, Huberich 2026), and the calculation is 1.3 eV under their mean. The barrier for holes failed its check, mostly through doubtful measurements that it missed by up to 2.8 eV, as from WSe₂ into SnS₂ (Zribi 2019). It was 0.4 to 0.5 eV too small into BN from three dichalcogenides (Ulstrup 2019, Sushko 2020, Magorrian 2022), and 0.4 too large from MoSe₂ into PbI₂ (Xiao 2020). From WS₂ into GaS it is 0.97 eV, against 0.58 for stoichiometric GaS and 0.92 for a sulphur-poor film (Lu 2021). The least change below is a guess from those misses. No binding energy was checked.", "properties": {"barrier for electrons": {"bar": "unchecked", "least_change_taken_as_resolved": "0.6 eV"}}, "failed": {"barrier for holes": "an error in a change of 1.12 eV, against a bar of 0.35 and 1.07 for predicting no change, mostly through three doubtful measurements among nine"}}, "caution": "Some of these results are doubtful; see the notes after them.", "first": {"name": "MoSi2N4", "formula": "MoSi2N4", "structure_type": "seven planes, like MoSi₂N₄", "edges_against_the_facing_vacuum_eV": {"r2SCAN": {"valence": -5.444, "conduction": -3.516}, "HSE06": {"valence": -5.892, "conduction": -3.493}, "HSE06_with_spin_orbit_shift": {"valence": -5.893, "conduction": -3.497}}, "edges_in_this_cell's_zone": ["Γ", "K"], "gap_eV": 2.396, "least_direct_gap_eV": 2.538, "vacuum_rise_from_far_to_facing_side_eV": -0.0, "before_relaxing": {"symbols": ["N", "Si", "N", "Mo", "N", "Si", "N"], "cell": [[2.9484, 0.0, 0.0], [-1.4742, 2.553389, 0.0], [0.0, 0.0, 21.283563]], "positions": [[1.4742, 0.85113, 7.0], [0.0, 1.70226, 7.643982], [0.0, 1.70226, 9.463982], [0.0, 0.0, 10.641782], [0.0, 1.70226, 11.819581], [0.0, 1.70226, 13.639581], [1.4742, 0.85113, 14.283563]]}, "relaxed": {"symbols": ["N", "Si", "N", "Mo", "N", "Si", "N"], "cell": [[2.891217, 0.0, 0.0], [-1.445609, 2.503867, 0.0], [0.0, 0.0, 20.957404]], "positions": [[1.445609, 0.834622, 7.0], [0.0, 1.669245, 7.495911], [0.0, 1.669245, 9.231317], [0.0, -0.0, 10.478702], [0.0, 1.669245, 11.726088], [0.0, 1.669245, 13.461494], [1.445609, 0.834622, 13.957404]]}}, "second": {"name": "Bi2Te2S", "formula": "Bi2Te2S", "structure_type": "five planes, like Bi₂Te₃", "edges_against_the_facing_vacuum_eV": {"r2SCAN": {"valence": -5.664, "conduction": -4.424}, "HSE06": {"valence": -5.842, "conduction": -4.404}, "HSE06_with_spin_orbit_shift": {"valence": -5.607, "conduction": -5.032}}, "edges_in_this_cell's_zone": ["0.12 Å⁻¹ from Γ", "Γ"], "gap_eV": 0.576, "least_direct_gap_eV": 0.724, "vacuum_rise_from_far_to_facing_side_eV": 0.0, "before_relaxing": {"symbols": ["Te", "Bi", "S", "Bi", "Te"], "cell": [[4.5, 0.0, 0.0], [-2.25, 3.897114, 0.0], [0.0, 0.0, 18.231097]], "positions": [[0.0, 0.0, 7.0], [0.0, 2.598076, 8.5], [2.25, 1.299038, 9.115549], [0.0, 0.0, 9.731097], [0.0, 2.598076, 11.231097]]}, "relaxed": {"symbols": ["Te", "Bi", "S", "Bi", "Te"], "cell": [[4.242655, 0.0, 0.0], [-2.121328, 3.674247, 0.0], [0.0, 0.0, 21.050007]], "positions": [[0.0, 0.0, 7.0], [0.0, 2.449498, 8.779352], [2.121328, 1.224749, 10.525004], [-0.0, 0.0, 12.270655], [0.0, 2.449498, 14.050007]]}}, "alignment": "type I, with both carriers lowest in Bi₂Te₂S", "barriers_from_first_into_second_eV": {"electron": -1.403, "hole": -0.418}, "stack": {"principal_strains": [[-0.0108, -0.0108], [0.0112, 0.0112]], "spacing_A": 3.539, "rigid_binding_meV_per_A2": 15.3, "rise_of_second_sheet_by_the_dipole_eV": 0.132, "before_relaxing": {"symbols": ["N", "Si", "N", "Mo", "N", "Si", "N", "N", "Si", "N", "Mo", "N", "Si", "N", "N", "Si", "N", "Mo", "N", "Si", "N", "N", "Si", "N", "Mo", "N", "Si", "N", "N", "Si", "N", "Mo", "N", "Si", "N", "N", "Si", "N", "Mo", "N", "Si", "N", "N", "Si", "N", "Mo", "N", "Si", "N", "N", "Si", "N", "Mo", "N", "Si", "N", "N", "Si", "N", "Mo", "N", "Si", "N", "Te", "Bi", "S", "Bi", "Te", "Te", "Bi", "S", "Bi", "Te", "Te", "Bi", "S", "Bi", "Te", "Te", "Bi", "S", "Bi", "Te"], "cell": [[8.579998, 0.0, 0.0], [-4.289999, 7.430495, 0.0], [0.0, 0.0, 31.292411]], "positions": [[1.43, 0.82561, 7.0], [0.0, 1.651221, 7.495911], [0.0, 1.651221, 9.231317], [0.0, 0.0, 10.478702], [0.0, 1.651221, 11.726088], [0.0, 1.651221, 13.461494], [1.43, 0.82561, 13.957404], [0.0, 3.302442, 7.0], [-1.43, 4.128053, 7.495911], [-1.43, 4.128053, 9.231317], [-1.43, 2.476832, 10.478702], [-1.43, 4.128053, 11.726088], [-1.43, 4.128053, 13.461494], [0.0, 3.302442, 13.957404], [-1.429999, 5.779273, 7.0], [-2.859999, 6.604885, 7.495911], [-2.859999, 6.604885, 9.231317], [-2.86, 4.953663, 10.478702], [-2.859999, 6.604885, 11.726088], [-2.859999, 6.604885, 13.461494], [-1.429999, 5.779273, 13.957404], [4.289999, 0.82561, 7.0], [2.859999, 1.651221, 7.495911], [2.859999, 1.651221, 9.231317], [2.859999, 0.0, 10.478702], [2.859999, 1.651221, 11.726088], [2.859999, 1.651221, 13.461494], [4.289999, 0.82561, 13.957404], [2.86, 3.302442, 7.0], [1.43, 4.128053, 7.495911], [1.43, 4.128053, 9.231317], [1.429999, 2.476832, 10.478702], [1.43, 4.128053, 11.726088], [1.43, 4.128053, 13.461494], [2.86, 3.302442, 13.957404], [1.43, 5.779273, 7.0], [-0.0, 6.604885, 7.495911], [-0.0, 6.604885, 9.231317], [-0.0, 4.953663, 10.478702], [-0.0, 6.604885, 11.726088], [-0.0, 6.604885, 13.461494], [1.43, 5.779273, 13.957404], [7.149999, 0.82561, 7.0], [5.719999, 1.651221, 7.495911], [5.719999, 1.651221, 9.231317], [5.719998, 0.0, 10.478702], [5.719999, 1.651221, 11.726088], [5.719999, 1.651221, 13.461494], [7.149999, 0.82561, 13.957404], [5.719999, 3.302442, 7.0], [4.289999, 4.128053, 7.495911], [4.289999, 4.128053, 9.231317], [4.289999, 2.476832, 10.478702], [4.289999, 4.128053, 11.726088], [4.289999, 4.128053, 13.461494], [5.719999, 3.302442, 13.957404], [4.289999, 5.779273, 7.0], [2.859999, 6.604885, 7.495911], [2.859999, 6.604885, 9.231317], [2.859999, 4.953663, 10.478702], [2.859999, 6.604885, 11.726088], [2.859999, 6.604885, 13.461494], [4.289999, 5.779273, 13.957404], [-1.835, 3.885247, 24.292411], [0.31, 2.646831, 22.513059], [6.744998, 1.408415, 20.767407], [-1.835, 3.885247, 19.021756], [0.31, 2.646831, 17.242404], [2.454999, 3.885247, 24.292411], [4.599998, 2.646831, 22.513059], [2.454999, 1.408415, 20.767407], [2.454999, 3.885247, 19.021756], [4.599998, 2.646831, 17.242404], [0.31, 0.17, 24.292411], [-1.835, 6.362079, 22.513059], [4.599998, 5.123663, 20.767407], [0.31, 0.17, 19.021756], [-1.835, 6.362079, 17.242404], [4.599999, 0.17, 24.292411], [2.454999, 6.362079, 22.513059], [0.309999, 5.123663, 20.767407], [4.599999, 0.17, 19.021756], [2.454999, 6.362079, 17.242404]]}, "relaxed": {"symbols": ["N", "Si", "N", "Mo", "N", "Si", "N", "N", "Si", "N", "Mo", "N", "Si", "N", "N", "Si", "N", "Mo", "N", "Si", "N", "N", "Si", "N", "Mo", "N", "Si", "N", "N", "Si", "N", "Mo", "N", "Si", "N", "N", "Si", "N", "Mo", "N", "Si", "N", "N", "Si", "N", "Mo", "N", "Si", "N", "N", "Si", "N", "Mo", "N", "Si", "N", "N", "Si", "N", "Mo", "N", "Si", "N", "Te", "Bi", "S", "Bi", "Te", "Te", "Bi", "S", "Bi", "Te", "Te", "Bi", "S", "Bi", "Te", "Te", "Bi", "S", "Bi", "Te"], "cell": [[8.579998, 0.0, 0.0], [-4.289999, 7.430495, 0.0], [0.0, 0.0, 31.535965]], "positions": [[1.430337, 0.825742, 7.000192], [0.000291, 1.651288, 7.509295], [0.000439, 1.651037, 9.242689], [0.000156, 9e-06, 10.499657], [0.00021, 1.650392, 11.756417], [0.000185, 1.650874, 13.489846], [1.430099, 0.82556, 14.000717], [0.00033, 3.302491, 7.0], [-1.42977, 4.128119, 7.508224], [-1.429943, 4.127987, 9.241996], [7.150222, 2.476459, 10.498997], [-1.430116, 4.12789, 11.752407], [-1.42985, 4.128045, 13.483889], [-0.000452, 3.303954, 13.989009], [-1.42974, 5.77944, 7.000001], [-2.859746, 6.605014, 7.50929], [-2.859867, 6.605217, 9.242682], [5.719863, 4.953905, 10.498984], [-2.860549, 6.60537, 11.756362], [-2.86014, 6.605094, 13.489771], [-1.428848, 5.778014, 13.988859], [4.290238, 0.825785, 7.000032], [2.860311, 1.65134, 7.509404], [2.860455, 1.651395, 9.243046], [2.860151, 0.000371, 10.499675], [2.860231, 1.651279, 11.758185], [2.860174, 1.651234, 13.492344], [4.290379, 0.824596, 14.000405], [2.860325, 3.302469, 7.000032], [1.430397, 4.128114, 7.508751], [1.43076, 4.127951, 9.242392], [1.430469, 2.476646, 10.499694], [1.431014, 4.128202, 11.754637], [1.430457, 4.128246, 13.487099], [2.859404, 3.303147, 14.000469], [1.430303, 5.779387, 7.000097], [0.000317, 6.605086, 7.508849], [0.000378, 6.605451, 9.242382], [0.000494, 4.953858, 10.498186], [0.000719, 6.60557, 11.754598], [0.000477, 6.605061, 13.487038], [1.428762, 5.778488, 13.994565], [7.150238, 0.825709, 7.000328], [5.720217, 1.651331, 7.509356], [5.720013, 1.651237, 9.242888], [5.720611, 0.000204, 10.499666], [5.720477, 1.650875, 11.757383], [5.720458, 1.651076, 13.491208], [7.150396, 0.82646, 14.001397], [5.720181, 3.302488, 7.00003], [4.290258, 4.128095, 7.509356], [4.290095, 4.127914, 9.242887], [4.290236, 2.476882, 10.500535], [4.290006, 4.128512, 11.757373], [4.290179, 4.128396, 13.491195], [5.721821, 3.303417, 13.995422], [4.290257, 5.779339, 7.000321], [2.860287, 6.604994, 7.509459], [2.860379, 6.605008, 9.242905], [2.860556, 4.953959, 10.499671], [2.860742, 6.605239, 11.757981], [2.860503, 6.60509, 13.492379], [4.291025, 5.77907, 14.001317], [-1.8347, 3.885592, 24.535788], [0.310156, 2.647533, 22.773034], [6.737909, 1.409141, 21.036509], [-1.835915, 3.884617, 19.30002], [0.311445, 2.641693, 17.536782], [2.454434, 3.885608, 24.535965], [4.600286, 2.647134, 22.771713], [2.452414, 1.408319, 21.036291], [2.456564, 3.884333, 19.300364], [4.59818, 2.645724, 17.534184], [0.309608, 0.169896, 24.535631], [-1.834416, 6.361983, 22.773042], [4.595766, 5.118645, 21.036375], [0.310576, 0.170325, 19.300611], [-1.838737, 6.365839, 17.536877], [4.599868, 0.169494, 24.535918], [2.454826, 6.36207, 22.773472], [0.304884, 5.12168, 21.035497], [4.600145, 0.171667, 19.300262], [2.458407, 6.36396, 17.535193]]}}, "notes_on_the_results": {"warnings": ["One barrier is too near zero for this method to settle the type of alignment."]}, "run_times": ["HSE06 bands of a free sheet in our DFT code, on 12×12 k-points (5 atoms): 15 s on 16 vCPUs (AMD EPYC).", "HSE06 bands of a free sheet with spin–orbit coupling in our DFT code, on 12×12 k-points (5 atoms): 1,096 s on 16 vCPUs (Intel Xeon).", "r²SCAN bands of a free sheet with spin–orbit coupling in our DFT code, on 24×24 k-points (5 atoms): 25 s on 16 vCPUs (Intel Xeon).", "single point in r²SCAN+rVV10, in our DFT code, 3 runs (20 to 83 atoms): 31 to 67 s each on 8 vCPUs (AMD EPYC, Intel Xeon)."]}